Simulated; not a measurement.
{"material": "amorphous Ga₀.₇Nb₀.₃O₁.₈ on monolayer MoS₂", "family": "amorphous insulators on monolayer channels", "design": {"channel": "MoS2", "host": "Ga", "guest": "Nb", "share": 0.3, "nitrogen": 0}, "what": "one periodic stack of amorphous Ga₀.₇Nb₀.₃O₁.₈ and monolayer MoS₂, with two interfaces", "formula": "Ga31Mo12Nb13H8O83S24", "method": "A stack is periodic, with one perfect trigonal prismatic sheet of 12 formula units between the two faces of a film of the insulator. The film was melted and quenched alone by the learned potential PET-MAD, with every mass set to 25 u, and four hydrogens on each face, which extra anions balance (two H₂O in an oxide). Restraints kept it within 21 Å, the anions apart, and each hydrogen on an anion near its face. That potential, with D3's dispersion, laid the sheet on the film and set the stack's height. Then r²SCAN+rVV10 relaxed its atoms for up to about eight steps at Γ, and r²SCAN at one other k-point lined up the sheet and the film's middle by the potentials at their atoms. The insulator's edges are medians over 6 cells of the glass alone, which PET-MAD quenched and r²SCAN relaxed. They are from PBE0 with 1/ε∞ of exact exchange, in one snapshot of PET-MAD's zero-point and 300 K vibrations. The sheet is cut from the 2H crystal, as r²SCAN+rVV10 relaxes that. Its edges are the free sheet's in HSE06, each moved as spin–orbit coupling moves r²SCAN's. The code is our DFT code, but for the crystal, the spin–orbit shifts and the glass's ε∞, which are VASP's.", "check_against_measurements": {"summary": "This method failed its check, against 20 barriers for holes by photoemission on MoS₂ and WS₂ of one or more layers. A change of insulator was 1.31 eV off (root mean square), where 0.5 was allowed and predicting no change gives 1.28. The values were 1.0 eV off, and the worst, one each of TiO₂ and ZnO, 2.5 eV. Three changes of channel on silica were 0.95 eV off, against 0.57. Six conduction edges by internal photoemission were from 0.4 eV too low to 1.4 eV too high. These figures are from before hydrogen was tethered to the anions in the melt. The channel's gap, which the barrier for electrons subtracts, is unchecked, as are the density, the permittivity and the bonds.", "properties": {}}, "caveats": ["The barriers rest on the dipoles of the film's faces, which the potential and the assumed amount of hydrogen set, and the standard errors leave that out. The potential feels no long-range field, and nothing keeps a film unpolarised. So a stack's barriers are for the film's middle, between faces whose own can differ by 2 eV. An insulator that is grown on a sheet may meet it quite differently, and its screening of the sheet's gap isn't included.", "A stack has a gap if r²SCAN gives it over 0.3 eV at its one k-point. The others are averaged in, and the mean is unsound if they are the majority.", "By our own rule, a cell is partly crystallised if its cations' strongest Bragg peak is over half a perfect crystal's. Glassy ones have 0.15 to 0.4 of it, and some lie between.", "The hybrid's gaps of these glasses can miss those of real films by about 2 eV either way. Silica's is 9.9 eV against a measured 8.9 (Afanas'ev and Stesmans, 2000).", "The quick quench leaves defects in some films, such as molecules of water, or silicon with under four anions."], "this_stack": {"electron_barrier_ev": 1.168, "hole_barrier_ev": 2.644, "r2scan_gap_at_one_k_point_ev": 2.117}, "mean_of_all_stacks": {"electron_barrier_ev": 1.098, "hole_barrier_ev": 2.716, "percent_with_a_gap": 100.0}, "partly_crystallised": false, "strongest_bragg_peak_of_the_cations": 0.208, "closest_pair_across_without_hydrogen": {"atoms": "S–O", "angstrom": 2.9}, "hydrogens_on_no_anion": 0, "oxygens_with_two_or_more_hydrogens": 0, "quench_ps": 15.3, "structure_from_learned_potential": {"lattice_angstrom": [[11.0, 0.0, 0.0], [-5.5, 9.526, 0.0], [0.0, 0.0, 25.471]], "sites_fractional": [["Mo", 0.1665, 0.6604, 0.0695], ["S", 0.8346, 0.3282, 0.0083], ["S", 0.8338, 0.327, 0.1304], ["Mo", 0.3341, 0.9959, 0.0688], ["S", 0.9997, 0.66, 0.0085], ["S", 0.0004, 0.6613, 0.1305], ["Mo", 0.1666, 0.1622, 0.0691], ["S", 0.833, 0.8258, 0.0088], ["S", 0.8337, 0.8278, 0.1307], ["Mo", 0.3338, 0.4949, 0.0695], ["S", 0.0006, 0.1621, 0.0083], ["S", 0.0005, 0.1615, 0.1306], ["Mo", 0.5016, 0.8287, 0.0693], ["S", 0.1672, 0.4943, 0.0085], ["S", 0.167, 0.4947, 0.1306], ["Mo", 0.5016, 0.3292, 0.0695], ["S", 0.1662, 0.995, 0.0081], ["S", 0.1671, 0.9955, 0.1293], ["Mo", 0.6677, 0.6603, 0.0699], ["S", 0.3346, 0.3291, 0.0083], ["S", 0.3337, 0.3283, 0.1304], ["Mo", 0.8342, 0.9944, 0.0693], ["S", 0.5017, 0.6613, 0.0086], ["S", 0.5005, 0.662, 0.1306], ["Mo", 0.6685, 0.1614, 0.0689], ["S", 0.3336, 0.8284, 0.009], ["S", 0.334, 0.8291, 0.1299], ["Mo", 0.8338, 0.4935, 0.0698], ["S", 0.5017, 0.163, 0.0082], ["S", 0.5023, 0.1623, 0.1294], ["Mo", 0.9995, 0.8269, 0.0693], ["S", 0.6687, 0.4946, 0.009], ["S", 0.6679, 0.4942, 0.1311], ["Mo", 0.0004, 0.3276, 0.0695], ["S", 0.6678, 0.9945, 0.0081], ["S", 0.6677, 0.9954, 0.1302], ["O", 0.2715, 0.2805, 0.2826], ["O", 0.4431, 0.1345, 0.6255], ["Ga", 0.4657, 0.7043, 0.5455], ["Nb", 0.4089, 0.9029, 0.731], ["Ga", 0.6927, 0.6314, 0.8447], ["Ga", 0.1626, 0.247, 0.5937], ["O", 0.2997, 0.278, 0.4735], ["O", 0.4801, 0.0932, 0.7747], ["O", 0.8784, 0.9088, 0.7983], ["Ga", 0.3456, 0.9232, 0.4957], ["Ga", 0.2049, 0.6332, 0.5036], ["Ga", 0.4736, 0.4456, 0.3851], ["O", 0.0161, 0.9014, 0.7106], ["Ga", 0.9769, 0.2359, 0.7708], ["O", 0.0031, 0.9183, 0.5275], ["O", 0.8584, 0.6971, 0.604], ["Nb", 0.9268, 0.3311, 0.5621], ["O", 0.4719, 0.1183, 0.8732], ["Nb", 0.5251, 0.9147, 0.3581], ["Nb", 0.7615, 0.4931, 0.5831], ["O", 0.731, 0.2867, 0.5975], ["O", 0.5319, 0.0611, 0.5242], ["O", 0.095, 0.43, 0.5193], ["Ga", 0.6181, 0.1751, 0.6522], ["O", 0.3922, 0.5802, 0.8074], ["O", 0.0838, 0.1764, 0.5284], ["O", 0.339, 0.9775, 0.4251], ["O", 0.3657, 0.2969, 0.8249], ["O", 0.6118, 0.2484, 0.4412], ["O", 0.8899, 0.7079, 0.8385], ["O", 0.8051, 0.5888, 0.5151], ["O", 0.8858, 0.8808, 0.3525], ["O", 0.9145, 0.1088, 0.7101], ["O", 0.6799, 0.3355, 0.8125], ["O", 0.2893, 0.9621, 0.7075], ["O", 0.4948, 0.0712, 0.3341], ["Ga", 0.7242, 0.9933, 0.7238], ["O", 0.822, 0.1431, 0.5306], ["Nb", 0.3574, 0.4071, 0.7713], ["O", 0.9805, 0.9534, 0.2352], ["O", 0.8204, 0.3517, 0.4949], ["O", 0.4358, 0.5365, 0.701], ["O", 0.1771, 0.0017, 0.8126], ["O", 0.1941, 0.0088, 0.3247], ["O", 0.2866, 0.6551, 0.5756], ["Ga", 0.0275, 0.9958, 0.3021], ["O", 0.5559, 0.6499, 0.5993], ["O", 0.4408, 0.2723, 0.3613], ["O", 0.1451, 0.7639, 0.5074], ["O", 0.5223, 0.3081, 0.2541], ["Ga", 0.2522, 0.0117, 0.6438], ["O", 0.3959, 0.7852, 0.4898], ["Nb", 0.6486, 0.3911, 0.7477], ["Ga", 0.6268, 0.1362, 0.8212], ["O", 0.1103, 0.0123, 0.4258], ["O", 0.6538, 0.8384, 0.5284], ["O", 0.5746, 0.3654, 0.5393], ["Nb", 0.391, 0.1699, 0.2888], ["O", 0.6467, 0.7672, 0.8549], ["Ga", 0.5922, 0.6884, 0.7314], ["O", 0.0256, 0.2912, 0.6123], ["O", 0.729, 0.8172, 0.6879], ["O", 0.9739, 0.1737, 0.8384], ["O", 0.295, 0.4135, 0.3887], ["O", 0.0344, 0.2388, 0.4298], ["O", 0.9867, 0.4096, 0.7704], ["O", 0.5958, 0.5801, 0.3332], ["Ga", 0.1647, 0.3331, 0.3321], ["Nb", 0.8164, 0.9969, 0.8527], ["Ga", 0.7396, 0.7752, 0.6166], ["O", 0.5725, 0.8356, 0.7589], ["O", 0.863, 0.9642, 0.6067], ["Nb", 0.4718, 0.7656, 0.8382], ["O", 0.7065, 0.2955, 0.7052], ["Ga", 0.4769, 0.1758, 0.5551], ["Ga", 0.4751, 0.4822, 0.6379], ["O", 0.5704, 0.481, 0.4469], ["Ga", 0.0244, 0.7804, 0.5566], ["O", 0.3442, 0.7564, 0.6843], ["O", 0.0936, 0.721, 0.3761], ["O", 0.0273, 0.1455, 0.3374], ["Ga", 0.8858, 0.0048, 0.5319], ["O", 0.1857, 0.548, 0.4355], ["O", 0.2982, 0.0556, 0.529], ["Ga", 0.2154, 0.7016, 0.6308], ["O", 0.1641, 0.8363, 0.6116], ["Ga", 0.3645, 0.1302, 0.8184], ["O", 0.6371, 0.4677, 0.6399], ["Ga", 0.4502, 0.4186, 0.511], ["O", 0.7638, 0.1224, 0.7802], ["Ga", 0.1623, 0.0759, 0.4942], ["Ga", 0.1719, 0.613, 0.3676], ["O", 0.6194, 0.9788, 0.858], ["Nb", 0.7387, 0.456, 0.4562], ["O", 0.6272, 0.0146, 0.4264], ["Ga", 0.6974, 0.7774, 0.3463], ["Ga", 0.1651, 0.902, 0.3862], ["O", 0.6311, 0.4988, 0.8939], ["O", 0.9471, 0.5161, 0.5811], ["O", 0.0707, 0.5708, 0.671], ["Nb", 0.9964, 0.5587, 0.7357], ["O", 0.3519, 0.3623, 0.5886], ["O", 0.5795, 0.763, 0.4001], ["O", 0.8272, 0.5603, 0.7309], ["O", 0.861, 0.9775, 0.9157], ["O", 0.371, 0.7174, 0.9005], ["O", 0.4573, 0.323, 0.7299], ["O", 0.3569, 0.8214, 0.7992], ["O", 0.844, 0.9711, 0.4576], ["O", 0.5891, 0.0125, 0.6841], ["O", 0.619, 0.5668, 0.7766], ["O", 0.358, 0.7625, 0.3502], ["O", 0.1261, 0.4701, 0.3216], ["O", 0.3853, 0.5397, 0.5031], ["Ga", 0.4705, 0.1475, 0.3983], ["O", 0.1747, 0.3141, 0.7531], ["Nb", 0.1872, 0.3761, 0.4602], ["Ga", 0.9681, 0.0463, 0.4027], ["O", 0.3351, 0.0282, 0.2358], ["O", 0.6398, 0.8942, 0.3111], ["Ga", 0.9723, 0.0119, 0.6686], ["Nb", 0.0197, 0.8642, 0.7812], ["O", 0.1527, 0.1073, 0.6387], ["O", 0.0853, 0.7249, 0.7738], ["O", 0.824, 0.5244, 0.3983], ["Ga", 0.6911, 0.1546, 0.4817], ["Ga", 0.6484, 0.8673, 0.4589], ["H", 0.3128, 0.346, 0.2539], ["H", 0.634, 0.5386, 0.3096], ["H", 0.392, 0.0495, 0.2046], ["H", 0.0506, 0.9384, 0.2185], ["H", 0.9187, 0.643, 0.8503], ["H", 0.6192, 0.4141, 0.8778], ["H", 0.3544, 0.7634, 0.9298], ["H", 0.4842, 0.1675, 0.9059]]}, "structure_after_r2scan": {"lattice_angstrom": [[11.0, 0.0, 0.0], [-5.5, 9.526, 0.0], [0.0, 0.0, 25.471]], "sites_fractional": [["Mo", 0.1595, 0.6383, 0.0708], ["S", 0.8273, 0.3056, 0.0091], ["S", 0.8266, 0.3047, 0.132], ["Mo", 0.3263, 0.9726, 0.0703], ["S", 0.9926, 0.6377, 0.0092], ["S", 0.993, 0.639, 0.1319], ["Mo", 0.1599, 0.1395, 0.0707], ["S", 0.8261, 0.8045, 0.0088], ["S", 0.8263, 0.805, 0.1314], ["Mo", 0.327, 0.4727, 0.0707], ["S", 0.9947, 0.1405, 0.0095], ["S", 0.9932, 0.1388, 0.132], ["Mo", 0.4944, 0.8058, 0.0705], ["S", 0.1604, 0.4723, 0.0093], ["S", 0.1602, 0.4724, 0.1322], ["Mo", 0.4938, 0.3065, 0.071], ["S", 0.1595, 0.9728, 0.0089], ["S", 0.159, 0.9716, 0.1311], ["Mo", 0.6602, 0.6383, 0.0705], ["S", 0.3273, 0.3063, 0.0095], ["S", 0.3266, 0.306, 0.1323], ["Mo", 0.8274, 0.9722, 0.0702], ["S", 0.4938, 0.6385, 0.0091], ["S", 0.4941, 0.6394, 0.1319], ["Mo", 0.661, 0.1383, 0.0702], ["S", 0.3263, 0.8057, 0.0101], ["S", 0.3271, 0.8059, 0.1317], ["Mo", 0.8263, 0.4716, 0.0709], ["S", 0.4939, 0.1401, 0.0093], ["S", 0.4948, 0.1391, 0.1311], ["Mo", 0.9926, 0.8049, 0.0701], ["S", 0.6602, 0.4713, 0.0097], ["S", 0.6605, 0.4727, 0.1324], ["Mo", 0.994, 0.3058, 0.0708], ["S", 0.6609, 0.9718, 0.0088], ["S", 0.6612, 0.9721, 0.1317], ["O", 0.2659, 0.2789, 0.2824], ["O", 0.4421, 0.143, 0.626], ["Ga", 0.4535, 0.6979, 0.5455], ["Nb", 0.4148, 0.9204, 0.7297], ["Ga", 0.7032, 0.6443, 0.8443], ["Ga", 0.1603, 0.2503, 0.5976], ["O", 0.3027, 0.279, 0.4702], ["O", 0.4915, 0.1125, 0.7744], ["O", 0.8823, 0.9093, 0.7975], ["Ga", 0.3479, 0.9275, 0.4956], ["Ga", 0.1974, 0.6364, 0.5026], ["Ga", 0.4666, 0.4443, 0.3841], ["O", 0.0219, 0.9029, 0.7117], ["Ga", 0.994, 0.2473, 0.7694], ["O", 0.0159, 0.9371, 0.5273], ["O", 0.8583, 0.709, 0.5968], ["Nb", 0.9238, 0.3364, 0.5628], ["O", 0.4777, 0.13, 0.8727], ["Nb", 0.5239, 0.9167, 0.3596], ["Nb", 0.7638, 0.5036, 0.5785], ["O", 0.729, 0.2916, 0.5962], ["O", 0.534, 0.0628, 0.5246], ["O", 0.0894, 0.4351, 0.5186], ["Ga", 0.6191, 0.1951, 0.6534], ["O", 0.4012, 0.5948, 0.8058], ["O", 0.0966, 0.1957, 0.5281], ["O", 0.3378, 0.9789, 0.425], ["O", 0.3845, 0.315, 0.8199], ["O", 0.608, 0.249, 0.4407], ["O", 0.8994, 0.7148, 0.8398], ["O", 0.8002, 0.5942, 0.51], ["O", 0.8827, 0.8805, 0.3543], ["O", 0.9164, 0.1115, 0.7104], ["O", 0.6887, 0.3505, 0.8148], ["O", 0.2941, 0.9806, 0.7094], ["O", 0.4935, 0.0713, 0.3347], ["Ga", 0.7298, 0.0248, 0.7275], ["O", 0.8257, 0.1518, 0.5288], ["Nb", 0.3716, 0.4277, 0.7681], ["O", 0.9721, 0.9481, 0.2367], ["O", 0.8161, 0.3579, 0.495], ["O", 0.4519, 0.5587, 0.7009], ["O", 0.1846, 0.013, 0.8134], ["O", 0.1895, 0.0077, 0.3255], ["O", 0.2783, 0.6557, 0.5752], ["Ga", 0.023, 0.9946, 0.303], ["O", 0.5459, 0.6449, 0.598], ["O", 0.44, 0.2737, 0.3598], ["O", 0.1447, 0.7714, 0.5073], ["O", 0.512, 0.3018, 0.2511], ["Ga", 0.249, 0.0215, 0.6454], ["O", 0.3906, 0.7843, 0.4897], ["Nb", 0.6564, 0.4046, 0.7499], ["Ga", 0.6333, 0.1513, 0.8239], ["O", 0.1094, 0.0148, 0.426], ["O", 0.6428, 0.8288, 0.5304], ["O", 0.5728, 0.3681, 0.5379], ["Nb", 0.386, 0.1674, 0.2882], ["O", 0.6556, 0.779, 0.8541], ["Ga", 0.6182, 0.7093, 0.7277], ["O", 0.0231, 0.2973, 0.6122], ["O", 0.748, 0.8197, 0.6788], ["O", 0.9899, 0.1766, 0.8349], ["O", 0.2892, 0.4136, 0.3883], ["O", 0.0318, 0.2373, 0.4308], ["O", 0.9985, 0.4185, 0.7703], ["O", 0.5904, 0.5803, 0.3329], ["Ga", 0.1597, 0.3319, 0.3319], ["Nb", 0.8252, 0.0061, 0.8512], ["Ga", 0.7308, 0.7842, 0.6041], ["O", 0.5929, 0.8517, 0.7563], ["O", 0.861, 0.9745, 0.6018], ["Nb", 0.4832, 0.7794, 0.8373], ["O", 0.7167, 0.3124, 0.706], ["Ga", 0.4813, 0.1796, 0.5556], ["Ga", 0.4791, 0.4833, 0.6398], ["O", 0.566, 0.4829, 0.4453], ["Ga", 0.0312, 0.7964, 0.5565], ["O", 0.3499, 0.7758, 0.6823], ["O", 0.0916, 0.7205, 0.3785], ["O", 0.0227, 0.1449, 0.3377], ["Ga", 0.9048, 0.0278, 0.5308], ["O", 0.1817, 0.5479, 0.4358], ["O", 0.3042, 0.062, 0.5283], ["Ga", 0.2158, 0.7108, 0.6306], ["O", 0.1664, 0.8468, 0.6122], ["Ga", 0.3704, 0.1425, 0.8179], ["O", 0.6455, 0.4771, 0.6362], ["Ga", 0.4491, 0.4183, 0.5093], ["O", 0.7759, 0.1459, 0.7836], ["Ga", 0.173, 0.0877, 0.4929], ["Ga", 0.1702, 0.6133, 0.3677], ["O", 0.6274, 0.9902, 0.857], ["Nb", 0.7342, 0.4584, 0.453], ["O", 0.6275, 0.0149, 0.4277], ["Ga", 0.6938, 0.7764, 0.3477], ["Ga", 0.1621, 0.9022, 0.3871], ["O", 0.6338, 0.5132, 0.8941], ["O", 0.9472, 0.5239, 0.58], ["O", 0.0744, 0.58, 0.6715], ["Nb", 0.0044, 0.5677, 0.737], ["O", 0.3496, 0.3601, 0.5929], ["O", 0.58, 0.7637, 0.4025], ["O", 0.8364, 0.572, 0.7334], ["O", 0.8684, 0.9861, 0.9138], ["O", 0.3819, 0.7321, 0.8988], ["O", 0.4721, 0.3453, 0.724], ["O", 0.3735, 0.8402, 0.7975], ["O", 0.8444, 0.9727, 0.4598], ["O", 0.5945, 0.0323, 0.6852], ["O", 0.6313, 0.5827, 0.7756], ["O", 0.357, 0.7636, 0.3526], ["O", 0.1217, 0.4699, 0.322], ["O", 0.375, 0.532, 0.504], ["Ga", 0.4669, 0.1489, 0.3976], ["O", 0.1887, 0.3291, 0.7494], ["Nb", 0.183, 0.3768, 0.4617], ["Ga", 0.9658, 0.0464, 0.4034], ["O", 0.331, 0.0197, 0.2383], ["O", 0.6373, 0.8935, 0.313], ["Ga", 0.9473, 0.989, 0.6693], ["Nb", 0.0286, 0.8712, 0.7822], ["O", 0.1361, 0.1004, 0.6391], ["O", 0.0984, 0.7342, 0.7748], ["O", 0.8141, 0.5225, 0.3938], ["Ga", 0.691, 0.1598, 0.4812], ["Ga", 0.6498, 0.8688, 0.4612], ["H", 0.303, 0.3402, 0.2522], ["H", 0.63, 0.5394, 0.3097], ["H", 0.3887, 0.0416, 0.2069], ["H", 0.0381, 0.9273, 0.2197], ["H", 0.927, 0.6505, 0.8536], ["H", 0.6205, 0.4262, 0.8796], ["H", 0.3582, 0.7654, 0.9305], ["H", 0.4806, 0.1599, 0.9085]]}, "definitions": "The barrier for holes is the channel's valence edge less the insulator's, and that for electrons is the insulator's conduction edge less the channel's. By our own rule, the glass's valence edge passes over one filled level for every 20 anions, which in oxides usually puts it 0.2 to 0.7 eV under the highest, and with nitrogen can put it further. Its conduction edge passes over up to as many empty levels that are spread over fewer than ten atoms.", "run_times": ["r²SCAN and HSE06 on the channel in our DFT code, 2 runs (3 to 12 atoms): 8 to 30 s each on 16 vCPUs (AMD EPYC, Intel Xeon).", "melt, quench and vibrations of the glass with PET-MAD, 6 runs (112 atoms): 2,828 to 3,188 s each on 4 vCPUs (AMD EPYC).", "r²SCAN relaxation of the glass in our DFT code, 6 runs (112 atoms): 239 to 652 s each on 16 vCPUs (AMD EPYC).", "levels of the glass in our DFT code, once with HSE06 and twice with dielectric-dependent PBE0, 6 runs (112 atoms): 345 to 724 s each on 16 vCPUs (AMD EPYC, Intel Xeon).", "melt and quench of the film with PET-MAD, 16 runs (135 atoms): 1,476 to 3,249 s each on 4 vCPUs (AMD EPYC, Intel Xeon).", "relaxation of the sheet on the film with PET-MAD and D3, 16 runs (171 atoms): 397 to 659 s each on 4 vCPUs (AMD EPYC, Intel Xeon).", "r²SCAN+rVV10 relaxation of the stack in our DFT code, 16 runs (171 atoms): 58 to 159 s each on 16 vCPUs (AMD EPYC, Intel Xeon)."]}